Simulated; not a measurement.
{"formula": "La5IrGa2", "space_group": "Pbam", "property": "orbital make-up of the electronic states", "method": {"name": "r²SCAN, with Löwdin's projections of the states", "program": "our DFT code", "known_error": "In our tests on 61 crystals, our DFT code and VASP agreed within 0.05 eV on a centre and 1 point on a share nine times in ten, but another choice of orbitals often changes a share by 10 to 60% of itself, and typically moves a centre by 0.1 eV, or by 0.3 for an early metal's d and 0.7 for a metal's p."}, "notes": ["Our DFT code projects the states on free atoms' orbitals, made orthogonal by Löwdin's method, and our own script averages over energy, so counts and shares are approximate.", "A shell's centre is the mean energy of the middle 80% of its filled states, over all its element's atoms, and its marks are the means around their 10% and 90% points. Its count includes its share of the bonds, so a formally empty shell has one too.", "Energies are from the Fermi level, and states are counted down to −12 eV, or −17 for La 5d, Ga 4s and Ga 4p. A shell may have gaps between its marks, so its centre is a mean and needn't be a level. Weight in a distant band can pull a mark far out, and the centre too.", "Densities of states are of both spins, and are converged to about 5%, except beside narrow peaks and in dips. Those at the Fermi level are averaged over about 0.1 eV, so beside a steep edge they take in its tail.", "The rest of the states lies in shells that aren't named, such as most elements' outer s, or in no orbital, as between the atoms. Most metals' empty p shells aren't projected on, so their neighbours' counts and shares take in part of that weight.", "The d shell of La is wide enough to take in part of the neighbours' states, so its weight in the filled states and at the Fermi level can be too high.", "The f shell of La is empty in the free atom, so its count is mixed in from other states, and its weight in the filled states and at the Fermi level depends much on the projection.", "These states are calculated without spin–orbit coupling, which would split Ir 5d."], "structure": {"cell": {"a": 8.088, "b": 12.32, "c": 4.78}, "sites": [["La", "2a", 0, 0, 0], ["La", "4g", 0.145, 0.2959, 0], ["La", "4h", 0.1868, 0.5751, 0.5], ["Ir", "2c", 0, 0.5, 0], ["Ga", "4h", 0.071, 0.8326, 0.5]], "relaxed_in": "r²SCAN", "starting_structure": "a calculated one from the Alexandria database"}, "values": {"filled_shells": {"La 5d": {"electrons_per_atom": 2.1, "centre_eV": -1.62, "lower_mark_eV": -4.4, "upper_mark_eV": -0.2}, "La 4f": {"electrons_per_atom": 0.1, "centre_eV": -1.46, "lower_mark_eV": -3.6, "upper_mark_eV": -0.2}, "Ir 5d": {"electrons_per_atom": 7.9, "centre_eV": -2.96, "lower_mark_eV": -3.3, "upper_mark_eV": -2.4}, "Ga 4s": {"electrons_per_atom": 1.2, "centre_eV": -5.64, "lower_mark_eV": -6.0, "upper_mark_eV": -4.8}, "Ga 4p": {"electrons_per_atom": 2.2, "centre_eV": -1.03, "lower_mark_eV": -2.0, "upper_mark_eV": -0.3}}, "states_at_the_fermi_level_per_eV_per_atom": 0.87, "mean_states_per_eV_per_atom_in_ranges_from_the_fermi_level": {"−1.5 to 0 eV": 0.88, "−0.3 to 0 eV": 0.96, "0 to 0.3 eV": 0.92, "0 to 1.5 eV": 1.11}, "shares_at_the_fermi_level_percent": {"La 5d": 64, "Ga 4p": 17, "La 4f": 7, "Ir 5d": 2, "the rest": 9}, "states_at_the_fermi_level_per_eV_per_atom_of_its_element": {"La 5d": 0.89, "La 4f": 0.097, "Ir 5d": 0.17, "Ga 4s": 0.014, "Ga 4p": 0.6}}, "ground_state": {"method": "r²SCAN", "program": "our DFT code", "energy_above_hull_meV_per_atom": 0, "magnetic_order": "none"}, "notes_on_the_results": {"notes": ["Within 1.5 eV of the Fermi level the density of states, per eV and atom and averaged over about 0.1 eV, is highest (1.54) at +1.25 eV. Within 1.5 eV of the Fermi level it is lowest (0.54) at −1.40 eV."]}, "run_times": {"this_property": ["Our DFT code, r²SCAN single point with density of states (16 atoms, 120 k-points, 672-point k-mesh for the density of states): 1.7 min on 16 vCPUs (Intel Xeon)."]}}